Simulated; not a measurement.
{"formula": "C15H16O4", "space_group": "P2_1", "property": "band gap", "method": {"name": "HSE06, without phonons or spin–orbit coupling, but for the values that name the coupling", "program": "dft", "known_error": "In our tests on crystals of molecules or rare-gas atoms, HSE06's gap was 2 to 4.6 eV narrower than our G₀W₀'s and 3.8 narrower than one measured band gap, though 0.3 above one edge of absorption."}, "notes": ["Coordinates of k are in the reciprocal axes of the conventional cell."], "structure": {"cell": {"a": 4.849, "b": 8.444, "c": 15.434, "beta": 93.68}, "sites": [["C", "2a", 0.013, -0.004, 0.3684], ["C", "2a", 0.0171, 0.3282, 0.1515], ["C", "2a", 0.0305, 1, 0.8253], ["C", "2a", 0.0803, 0.5126, 0.5484], ["C", "2a", 0.0821, 0.117, 0.8953], ["C", "2a", 0.1084, 0.2537, 0.2947], ["C", "2a", 0.1049, 0.3793, 0.686], ["C", "2a", 0.2304, 0.1045, 0.3371], ["C", "2a", 0.2601, 0.426, 0.182], ["C", "2a", 0.2878, 0.4148, 0.5205], ["C", "2a", 0.3134, 0.2819, 0.6586], ["C", "2a", 0.3319, 0.3702, 0.2713], ["C", "2a", 0.3671, 0.3373, 0.9388], ["C", "2a", 0.405, 0.2992, 0.5756], ["C", "2a", 0.4578, 0.9541, 0.1068], ["H", "2a", 0.0276, 0.8124, 0.6609], ["H", "2a", 0.0189, 0.7861, 0.9146], ["H", "2a", -0.0114, 0.6025, 0.5052], ["H", "2a", 0.0338, 0.366, 0.7508], ["H", "2a", 0.1332, 0.0208, 0.7661], ["H", "2a", 0.18, 0.3919, 0.9604], ["H", "2a", 0.3556, 0.0441, 0.2909], ["H", "2a", 0.2815, 0.8953, 0.1335], ["H", "2a", 0.3702, 0.1436, 0.3912], ["H", "2a", 0.362, 0.4291, 0.4562], ["H", "2a", 0.4107, 0.4743, 0.1407], ["H", "2a", 0.406, 0.1932, 0.702], ["H", "2a", 0.3771, 0.0431, 0.0607], ["H", "2a", 0.4213, 0.5136, 0.8408], ["H", "2a", 0.4806, 0.2817, 0.9943], ["H", "2a", 0.4313, 0.7242, 0.4459], ["O", "2a", 0.0433, 0.6254, 0.0391], ["O", "2a", 0.0473, 0.7178, 0.7854], ["O", "2a", 0.2899, 0.2129, 0.8767], ["O", "2a", 0.4694, 0.9068, 0.6814]], "relaxed_in": "r²SCAN+rVV10", "starting_structure": "a measured one from the Crystallography Open Database"}, "values": {"band_gap_eV": 4.22, "gap_type": "direct", "valence_top_at": "zone-boundary point k = (0.5, 0, −0.5)", "conduction_bottom_at": "zone-boundary point k = (0.5, 0, −0.5)", "least_direct_gap_eV": 4.22, "band_gap_with_spin_orbit_eV": 4.22}, "ground_state": {"method": "r²SCAN+rVV10", "program": "dft", "energy_above_hull_meV_per_atom": 217, "band_gap_eV": 3.36, "magnetic_order": "none"}, "notes_on_the_results": {"notes": ["The valence bands are as high at the zone-boundary point k = (0.5, 0, 0), to within 0.01 eV.", "Spin–orbit coupling doesn't change the gap in r²SCAN on this structure, and so is taken not to change HSE06's.", "The remaining notes are on the crystal's structure and ground state.", "Its volume ends 6% smaller than in the measured structure from which it began. The calculation leaves out thermal and zero-point expansion."]}, "run_times": {"this_property": ["HSE06 single point with band energies (70 atoms, 18 k-points, bands at 9 k-points): 87 s on 32 vCPUs (Intel Xeon).", "r²SCAN single point, 2 runs (70 atoms): 6 s (16 k-points) and 39 s (72 k-points) on 16 vCPUs.", "r²SCAN single point with band energies, 3 runs (70 atoms, 16 k-points): from 20 s (bands at 48 k-points) to 69 s (bands at 52 k-points) on 16 vCPUs, summing to 2.1 min.", "r²SCAN+SOC single point with band energies (70 atoms, 16 k-points, with a search for the band edges over many further k-points): 8.1 min on 16 vCPUs (Intel Xeon).", "Together these used 3.7 vCPU-hours.", "Of these, the runs added for a study of the band edges with spin–orbit coupling (methods run: r²SCAN, r²SCAN+SOC) used 2.9 vCPU-hours.", "A calculation may also rest on runs that weren't added for it."]}}